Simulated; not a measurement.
{"formula": "CsMnAs", "space_group": "P4/nmm", "property": "magnetocrystalline anisotropy and orbital moments", "method": {"name": "r²SCAN with spin–orbit coupling, in the projected form, by second variation", "program": "dft", "known_error": "On insulators with first-row d³ or high-spin d⁵ ions in our tests, it missed the measured anisotropy by up to 0.35 meV per magnetic atom. On eight of those in the DFT code, second variation missed by up to 0.13 meV, which was half of that crystal's measured value, and gave the wrong sign for one with a tiny anisotropy. r²SCAN has no unique form for spins that can tilt. On 60 random magnets with small cells, in the DFT code but with older PAW data and coarser k-meshes, the spin–orbit part in its multicollinear form, which we trust less, differed from the projected form's by a median of 21%, and had the other sign for 6. In the projected form, second variation came within 10% of self-consistent runs for 56 of the 58 of those that had both."}, "notes": ["In the calculated order, spins are opposed in all of the Mn–Mn pairs at 3.10 Å and in none at 4.39 Å. The real crystal's pattern can be another.", "The anisotropy is for 0 K, and includes the dipolar energy. We haven't tested the orbital moments against measurements.", "The remaining notes are on the crystal's structure and ground state.", "Without a U, the gap in r²SCAN+rVV10 of a compound with moments on an open d shell can be several times too narrow.", "r²SCAN+rVV10 can choose the wrong magnetic order, or give one to a crystal that really has none."], "caution": "Some of these results are doubtful; see the notes after them.", "structure": {"origin_choice": 2, "cell": {"a": 4.389, "c": 8.779}, "sites": [["Cs", "2c", 0.25, 0.25, 0.3537], ["Mn", "2a", 0.75, 0.25, 0], ["As", "2c", 0.25, 0.25, 0.8413]], "relaxed_in": "r²SCAN+rVV10", "starting_structure": "a calculated one from the Materials Project"}, "values": {"anisotropy_constant_MJ_per_m3": 0.45, "anisotropy_energy_meV_per_magnetic_atom": 0.24, "easy_axis": "c", "direction_is_clear_of_the_known_error": false, "orbital_moments_μB": {"spins along c": {"Mn": 0.017}, "spins along a": {"Mn": 0.011}}}, "ground_state": {"method": "r²SCAN+rVV10", "program": "dft", "energy_above_hull_meV_per_atom": 0, "magnetic_order": "antiferromagnetic"}, "notes_on_the_results": {"notes": ["Spin–orbit coupling is added to the collinear state by second variation. In r²SCAN the spin moments within atomic spheres are Mn ±4.09 μB. Without spin–orbit coupling, and on a rough k-mesh, the gap is about 1.1 eV.", "The easy axis comes out as c. Spins at right angles to it, along a, cost 0.236 meV per magnetic atom more, so K = 0.45 MJ/m³. In our tests on insulators semilocal functionals have missed by as much as this K, so which direction is easiest is in some doubt.", "In meV per magnetic atom, the energy along a less that along c is made of +0.171 from spin–orbit coupling in second variation and +0.065 from the dipolar fields between the atoms (without a sample's shape). Half the change in each element's spin–orbit energy is Cs +0.012, Mn +0.092, As +0.067. That splits what two elements cause together equally between them, and would add up to the first part if second order were exact.", "Orbital moments are means over a site's atoms, projected on orthogonalised (Löwdin) atomic orbitals, in second variation, and positive where parallel to the atom's spin.", "The dipolar part is summed over the spin density of the run without spin–orbit coupling. It leaves out each atom's field on itself, taking an atom to be all the points that lie nearest to it. With touching spheres as the atoms, it would be +0.068 meV per magnetic atom, in place of +0.065.", "In its projected form, r²SCAN sees the spin density only along the direction that is being tested, so a tilt of the spins away from that direction has no exchange field.", "The finest k-mesh has 288 points, with a smearing of 0.05 eV. The directions are compared by their free energies at that smearing. The PAW data and the cutoff, of 528 eV, are the defaults of the DFT code.", "The remaining notes are on the crystal's structure and ground state.", "The crystal's relaxation moved far from the starting structure."]}, "run_times": {"this_property": ["r²SCAN single point (12 atoms, 36 k-points, spin-polarised): 16 s on 4 vCPUs (Intel Xeon).", "NumPy and SciPy, dipolar sum over the spin density: 8 s on 4 vCPUs (Intel Xeon).", "r²SCAN single point with force-theorem magnetic anisotropy, continued from the converged state, 2 runs (12 atoms, 36 k-points, spin-polarised): 65 s and 2.5 min (288-point k-mesh for the non-self-consistent bands) on 4 vCPUs (Intel Xeon).", "Together these used 16 vCPU-minutes."]}}